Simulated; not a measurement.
{"material": "β-Al₁.₅In₀.₅O₃/β-Al₀.₅In₀.₂₅Ga₁.₂₅O₃ on β-Al₀.₅Ga₁.₅O₃(010)", "family": "junctions of β-Ga₂O₃'s alloys", "design": {"substrate": "beta-Al0.5Ga1.5O3", "face": "010", "first": "beta-Al1.5In0.5O3", "second": "beta-Al0.5In0.25Ga1.25O3"}, "junction": "β-Al₁.₅In₀.₅O₃/β-Al₀.₅In₀.₂₅Ga₁.₂₅O₃ on β-Al₀.₅Ga₁.₅O₃(010)", "structure": "β-gallia", "substrate": "β-Al₀.₅Ga₁.₅O₃", "face": "(010)", "method": {"program": "dft", "version": "0.2.0 for most permittivities and relaxations of superlattices", "settings": "PAW at 520 eV. Each layer is relaxed in r²SCAN as a strained bulk crystal. Its band edges are those of a dielectric-dependent hybrid, which is PBE0 with its share of exact exchange set once to the inverse of the layer's electronic permittivity in r²SCAN. r²SCAN adds the shifts from a finer k-mesh and from spin–orbit coupling. The potentials at the atoms of an r²SCAN superlattice line up the two layers, whose middles are held while the interfaces relax, and the barriers are the mean of its two interfaces'."}, "check_against_measurements": {"summary": "The barrier for electrons was compared with 10 measured junctions of β-(Al,Ga)₂O₃ on β-Ga₂O₃ (Bhuiyan et al., 2020, 2021 and 2023; Wakabayashi et al., 2018), each a valence offset from photoemission plus measured gaps, with up to 52% Al, which was rounded to eighths. Its mean error was 0.07 eV in a value and 0.12 eV in a change between two junctions, but nine of the ten come from one laboratory and are uncertain by 0.15 to 0.2 eV, and four are on (100), which isn't offered here since its calculated value depends by up to 0.2 eV on where the alloy's cell is cut. The barrier for holes, on which the type of alignment rests, failed its check, and the face's effect, alloys with In or more Al, other substrates and the gaps are unchecked.", "properties": {"barrier for electrons": {"bar": "met", "least_change_taken_as_resolved": "0.2 eV"}}, "failed": {"barrier for holes": "an error in a change of 0.133 eV, against a bar of 0.06 and 0.125 for predicting no change"}}, "warnings": "An alloy is one small ordered cell, the interfaces are undoped, and the atoms don't vibrate. Whether a layer could be grown, or would relax its strain, separate or take another structure, is untested.", "definitions": "The barrier for electrons is the second layer's conduction edge less the first's, and that for holes is the first's valence edge less the second's. Of the four methods, the last is the result, and the only one that the check against measurements speaks of. The substrate only sets the lattice in the plane. Strain is positive under tension, against a lattice that in an alloy is interpolated linearly between calculated ones.", "barriers_from_the_first_layer_into_the_second_eV": {"r²SCAN": {"electrons": -0.536, "holes": -0.113}, "HSE06": {"electrons": -0.451, "holes": -0.15}, "dielectric-dependent hybrid": {"electrons": -0.561, "holes": -0.378}, "that hybrid with spin–orbit coupling": {"electrons": -0.561, "holes": -0.378}}, "calculated_alignment": "straddling (type I)", "layers": [{"material": "β-Al₁.₅In₀.₅O₃", "is_an_ordered_model_of_an_alloy": true, "strains_along_the_cell_vectors_in_the_plane_percent": [-0.19, -1.15], "principal_strains_in_the_plane_percent": [-1.75, 0.06], "strain_along_the_growth_percent": 1.14, "mean_bonds_A": {"In–O": 2.131, "Al–O": 1.965, "Al–O in tetrahedra": 1.771}, "electronic_permittivity_r2scan": 3.22, "share_of_exact_exchange": 0.311, "orbitals_of_the_edges_r2scan": {"valence": {"O 2p": 0.969, "Al 3p": 0.02}, "conduction": {"O 2s": 0.286, "O 2p": 0.093, "In 5s": 0.308, "In 5p": 0.022, "Al 3s": 0.284, "Al 3p": 0.007}}, "gap_eV": {"r²SCAN": 3.739, "HSE06": 4.795, "dielectric-dependent hybrid": 6.15, "that hybrid with spin–orbit coupling": 6.152}, "structure_before_relaxing_A": {"symbols": ["O", "O", "O", "O", "O", "O", "O", "O", "O", "O", "O", "O", "In", "In", "Al", "Al", "Al", "Al", "Al", "Al"], "cell": [[5.761, 0.0, 0.0], [-2.910677, 11.787965, 0.0], [0.0, 0.0, 3.050533]], "positions": [[0.153448, 1.945014, 0.0], [2.739896, 2.039318, 0.0], [0.036881, 5.846831, 0.0], [2.813442, 5.941134, 0.0], [0.110427, 9.748647, 0.0], [2.696875, 9.842951, 0.0], [4.26878, 0.047152, 1.525266], [1.565766, 3.854665, 1.525266], [4.152213, 3.948968, 1.525266], [-1.30189, 7.838997, 1.525266], [1.284557, 7.933301, 1.525266], [-1.418457, 11.740813, 1.525266], [2.962416, 4.007908, 0.0], [-0.112093, 7.780057, 0.0], [1.343246, 1.886074, 1.525266], [1.507077, 9.901891, 1.525266], [4.318034, 1.060917, 0.0], [-1.467711, 10.727048, 0.0], [-0.012373, 4.833066, 1.525266], [2.862695, 6.954899, 1.525266]]}, "structure_after_relaxing_A": {"symbols": ["O", "O", "O", "O", "O", "O", "O", "O", "O", "O", "O", "O", "In", "In", "Al", "Al", "Al", "Al", "Al", "Al"], "cell": [[5.761, 0.0, 0.0], [-2.910677, 11.787965, 0.0], [0.0, 0.0, 3.069649]], "positions": [[0.150068, 1.744549, 0.0], [2.699842, 1.831552, 0.0], [0.076218, 5.638753, 0.0], [2.774105, 6.149212, 0.0], [0.150481, 9.956413, -0.0], [2.700254, 10.043416, 0.0], [4.287493, 0.109599, 1.534824], [1.404394, 3.666267, 1.534824], [4.270592, 3.897381, 1.534824], [-1.42027, 7.890584, 1.534824], [1.445929, 8.121698, 1.534824], [-1.43717, 11.678366, 1.534824], [2.896124, 3.989346, 0.0], [-0.045801, 7.79862, 0.0], [1.289018, 1.716217, 1.534824], [1.561305, 10.071748, 1.534824], [4.301933, 0.993898, 0.0], [-1.45161, 10.794067, 0.0], [0.003512, 4.738366, 1.534824], [2.846811, 7.049599, 1.534824]]}}, {"material": "β-Al₀.₅In₀.₂₅Ga₁.₂₅O₃", "is_an_ordered_model_of_an_alloy": true, "strains_along_the_cell_vectors_in_the_plane_percent": [-0.91, -1.48], "principal_strains_in_the_plane_percent": [-1.81, -0.78], "strain_along_the_growth_percent": 0.57, "mean_bonds_A": {"In–O": 2.122, "Ga–O": 1.987, "Al–O": 1.948, "Ga–O in tetrahedra": 1.838}, "electronic_permittivity_r2scan": 3.58, "share_of_exact_exchange": 0.279, "orbitals_of_the_edges_r2scan": {"valence": {"O 2p": 0.983, "Ga 3d": 0.01}, "conduction": {"O 2s": 0.298, "O 2p": 0.067, "In 5s": 0.13, "Ga 4s": 0.417, "Ga 4p": 0.006, "Al 3s": 0.075}}, "gap_eV": {"r²SCAN": 3.09, "HSE06": 4.194, "dielectric-dependent hybrid": 5.212, "that hybrid with spin–orbit coupling": 5.213}, "structure_before_relaxing_A": {"symbols": ["O", "O", "O", "O", "O", "O", "O", "O", "O", "O", "O", "O", "In", "Ga", "Al", "Al", "Ga", "Ga", "Ga", "Ga"], "cell": [[5.761, 0.0, 0.0], [-2.910677, 11.787965, 0.0], [0.0, 0.0, 3.077999]], "positions": [[0.153448, 1.945014, 0.0], [2.739896, 2.039318, 0.0], [0.036881, 5.846831, 0.0], [2.813442, 5.941134, 0.0], [0.110427, 9.748647, 0.0], [2.696875, 9.842951, 0.0], [4.26878, 0.047152, 1.539], [1.565766, 3.854665, 1.539], [4.152213, 3.948968, 1.539], [-1.30189, 7.838997, 1.539], [1.284557, 7.933301, 1.539], [-1.418457, 11.740813, 1.539], [2.962416, 4.007908, 0.0], [-0.112093, 7.780057, 0.0], [1.343246, 1.886074, 1.539], [1.507077, 9.901891, 1.539], [4.318034, 1.060917, 0.0], [-1.467711, 10.727048, 0.0], [-0.012373, 4.833066, 1.539], [2.862695, 6.954899, 1.539]]}, "structure_after_relaxing_A": {"symbols": ["O", "O", "O", "O", "O", "O", "O", "O", "O", "O", "O", "O", "In", "Ga", "Al", "Al", "Ga", "Ga", "Ga", "Ga"], "cell": [[5.761, 0.0, 0.0], [-2.910677, 11.787965, 0.0], [0.0, 0.0, 3.071552]], "positions": [[0.164342, 1.794795, 0.0], [2.648511, 1.860521, 0.0], [0.088618, 5.914177, 0.0], [2.85078, 6.115742, 0.0], [0.144751, 9.809777, 0.0], [2.640448, 9.856902, 0.0], [4.267594, -0.03274, 1.535776], [1.451558, 3.716011, 1.535776], [4.320974, 3.874644, 1.535776], [-1.25332, 7.932058, 1.535776], [1.293993, 8.052288, 1.535776], [-1.469844, 11.71542, 1.535776], [2.946134, 4.004137, 0.0], [-0.072661, 7.851509, 0.0], [1.278232, 1.76173, 1.535776], [1.491155, 9.942243, 1.535776], [4.287112, 0.977788, 0.0], [-1.494451, 10.710994, 0.0], [0.034346, 4.897886, 1.535776], [2.884959, 7.123769, 1.535776]]}}], "superlattice": {"thicknesses_A": {"β-Al₀.₅In₀.₂₅Ga₁.₂₅O₃": 10.8, "β-Al₁.₅In₀.₅O₃": 10.7}, "atoms_held": [2, 5, 9, 12, 16, 19, 22, 25, 29, 32, 36, 39, 44, 47, 50, 53, 58, 61, 64, 67, 71, 74, 78, 81, 85, 88, 93, 96, 100, 103, 107, 110, 113, 116, 121, 124, 127, 130, 135, 138], "structure_before_relaxing_A": {"symbols": ["O", "O", "O", "O", "O", "O", "O", "O", "O", "O", "O", "O", "O", "O", "O", "O", "O", "O", "O", "O", "O", "O", "O", "O", "O", "O", "O", "O", "O", "O", "O", "O", "O", "O", "O", "O", "O", "O", "O", "O", "O", "O", "In", "In", "In", "In", "Ga", "Ga", "Ga", "Al", "Al", "Al", "Al", "Al", "Al", "Al", "Ga", "Ga", "Ga", "Ga", "Ga", "Ga", "Ga", "Ga", "Ga", "Ga", "Ga", "Ga", "Ga", "Ga", "O", "O", "O", "O", "O", "O", "O", "O", "O", "O", "O", "O", "O", "O", "O", "O", "O", "O", "O", "O", "O", "O", "O", "O", "O", "O", "O", "O", "O", "O", "O", "O", "O", "O", "O", "O", "O", "O", "O", "O", "O", "O", "In", "In", "In", "In", "In", "In", "In", "Al", "Al", "Al", "Al", "Al", "Al", "Al", "Al", "Al", "Al", "Al", "Al", "Al", "Al", "Al", "Al", "Al", "Al", "Al", "Al", "Al"], "cell": [[5.761, 0.0, 0.0], [-2.910677, 11.787965, 0.0], [0.0, 0.0, 21.494204]], "positions": [[0.164342, 1.794795, 0.0], [0.164342, 1.794795, 3.071552], [0.164342, 1.794795, 6.143104], [0.164342, 1.794795, 9.214656], [2.648511, 1.860521, 3.071552], [2.648511, 1.860521, 6.143104], [2.648511, 1.860521, 9.214656], [0.088618, 5.914177, 0.0], [0.088618, 5.914177, 3.071552], [0.088618, 5.914177, 6.143104], [0.088618, 5.914177, 9.214656], [2.85078, 6.115742, 3.071552], [2.85078, 6.115742, 6.143104], [2.85078, 6.115742, 9.214656], [0.144751, 9.809777, 0.0], [0.144751, 9.809777, 3.071552], [0.144751, 9.809777, 6.143104], [0.144751, 9.809777, 9.214656], [2.640448, 9.856902, 3.071552], [2.640448, 9.856902, 6.143104], [2.640448, 9.856902, 9.214656], [1.356917, 11.755225, 1.535776], [1.356917, 11.755225, 4.607328], [1.356917, 11.755225, 7.67888], [1.451558, 3.716011, 1.535776], [1.451558, 3.716011, 4.607328], [1.451558, 3.716011, 7.67888], [1.451558, 3.716011, 10.750432], [4.320974, 3.874644, 1.535776], [4.320974, 3.874644, 4.607328], [4.320974, 3.874644, 7.67888], [-1.25332, 7.932058, 1.535776], [-1.25332, 7.932058, 4.607328], [-1.25332, 7.932058, 7.67888], [-1.25332, 7.932058, 10.750432], [1.293993, 8.052288, 1.535776], [1.293993, 8.052288, 4.607328], [1.293993, 8.052288, 7.67888], [-1.469844, 11.71542, 1.535776], [-1.469844, 11.71542, 4.607328], [-1.469844, 11.71542, 7.67888], [-1.469844, 11.71542, 10.750432], [2.946134, 4.004137, 0.0], [2.946134, 4.004137, 3.071552], [2.946134, 4.004137, 6.143104], [2.946134, 4.004137, 9.214656], [-0.072661, 7.851509, 3.071552], [-0.072661, 7.851509, 6.143104], [-0.072661, 7.851509, 9.214656], [1.278232, 1.76173, 1.535776], [1.278232, 1.76173, 4.607328], [1.278232, 1.76173, 7.67888], [1.491155, 9.942243, 1.535776], [1.491155, 9.942243, 4.607328], [1.491155, 9.942243, 7.67888], [1.491155, 9.942243, 10.750432], [4.287112, 0.977788, 0.0], [4.287112, 0.977788, 3.071552], [4.287112, 0.977788, 6.143104], [4.287112, 0.977788, 9.214656], [-1.494451, 10.710994, 3.071552], [-1.494451, 10.710994, 6.143104], [-1.494451, 10.710994, 9.214656], [0.034346, 4.897886, 1.535776], [0.034346, 4.897886, 4.607328], [0.034346, 4.897886, 7.67888], [2.884959, 7.123769, 1.535776], [2.884959, 7.123769, 4.607328], [2.884959, 7.123769, 7.67888], [2.884959, 7.123769, 10.750432], [0.150068, 1.744549, 12.285257], [0.150068, 1.744549, 15.354906], [0.150068, 1.744549, 18.424555], [2.699842, 1.831552, 12.285257], [2.699842, 1.831552, 15.354906], [2.699842, 1.831552, 18.424555], [2.699842, 1.831552, 0.0], [0.076218, 5.638753, 12.285257], [0.076218, 5.638753, 15.354906], [0.076218, 5.638753, 18.424555], [2.774105, 6.149212, 12.285257], [2.774105, 6.149212, 15.354906], [2.774105, 6.149212, 18.424555], [2.774105, 6.149212, 0.0], [0.150481, 9.956413, 12.285257], [0.150481, 9.956413, 15.354906], [0.150481, 9.956413, 18.424555], [2.700254, 10.043416, 12.285257], [2.700254, 10.043416, 15.354906], [2.700254, 10.043416, 18.424555], [2.700254, 10.043416, 0.0], [4.287493, 0.109599, 10.750432], [4.287493, 0.109599, 13.820081], [4.287493, 0.109599, 16.88973], [4.287493, 0.109599, 19.959379], [1.404394, 3.666267, 13.820081], [1.404394, 3.666267, 16.88973], [1.404394, 3.666267, 19.959379], [4.270592, 3.897381, 10.750432], [4.270592, 3.897381, 13.820081], [4.270592, 3.897381, 16.88973], [4.270592, 3.897381, 19.959379], [-1.42027, 7.890584, 13.820081], [-1.42027, 7.890584, 16.88973], [-1.42027, 7.890584, 19.959379], [1.445929, 8.121698, 10.750432], [1.445929, 8.121698, 13.820081], [1.445929, 8.121698, 16.88973], [1.445929, 8.121698, 19.959379], [-1.43717, 11.678366, 13.820081], [-1.43717, 11.678366, 16.88973], [-1.43717, 11.678366, 19.959379], [2.896124, 3.989346, 12.285257], [2.896124, 3.989346, 15.354906], [2.896124, 3.989346, 18.424555], [-0.045801, 7.79862, 12.285257], [-0.045801, 7.79862, 15.354906], [-0.045801, 7.79862, 18.424555], [-0.045801, 7.79862, 0.0], [1.289018, 1.716217, 10.750432], [1.289018, 1.716217, 13.820081], [1.289018, 1.716217, 16.88973], [1.289018, 1.716217, 19.959379], [1.561305, 10.071748, 13.820081], [1.561305, 10.071748, 16.88973], [1.561305, 10.071748, 19.959379], [4.301933, 0.993898, 12.285257], [4.301933, 0.993898, 15.354906], [4.301933, 0.993898, 18.424555], [-1.45161, 10.794067, 12.285257], [-1.45161, 10.794067, 15.354906], [-1.45161, 10.794067, 18.424555], [-1.45161, 10.794067, 0.0], [0.003512, 4.738366, 10.750432], [0.003512, 4.738366, 13.820081], [0.003512, 4.738366, 16.88973], [0.003512, 4.738366, 19.959379], [2.846811, 7.049599, 13.820081], [2.846811, 7.049599, 16.88973], [2.846811, 7.049599, 19.959379]]}, "structure_after_relaxing_A": {"symbols": ["O", "O", "O", "O", "O", "O", "O", "O", "O", "O", "O", "O", "O", "O", "O", "O", "O", "O", "O", "O", "O", "O", "O", "O", "O", "O", "O", "O", "O", "O", "O", "O", "O", "O", "O", "O", "O", "O", "O", "O", "O", "O", "In", "In", "In", "In", "Ga", "Ga", "Ga", "Al", "Al", "Al", "Al", "Al", "Al", "Al", "Ga", "Ga", "Ga", "Ga", "Ga", "Ga", "Ga", "Ga", "Ga", "Ga", "Ga", "Ga", "Ga", "Ga", "O", "O", "O", "O", "O", "O", "O", "O", "O", "O", "O", "O", "O", "O", "O", "O", "O", "O", "O", "O", "O", "O", "O", "O", "O", "O", "O", "O", "O", "O", "O", "O", "O", "O", "O", "O", "O", "O", "O", "O", "O", "O", "In", "In", "In", "In", "In", "In", "In", "Al", "Al", "Al", "Al", "Al", "Al", "Al", "Al", "Al", "Al", "Al", "Al", "Al", "Al", "Al", "Al", "Al", "Al", "Al", "Al", "Al"], "cell": [[5.761, 0.0, 0.0], [-2.910677, 11.787965, 0.0], [0.0, 0.0, 21.494204]], "positions": [[0.178703, 1.795155, -0.00751], [0.172496, 1.797443, 3.069033], [0.164342, 1.794795, 6.143104], [0.173258, 1.789211, 9.220417], [2.645389, 1.845122, 3.079805], [2.648511, 1.860521, 6.143104], [2.648798, 1.850743, 9.218444], [0.084926, 5.701158, -0.096376], [0.07097, 5.89561, 3.043454], [0.088618, 5.914177, 6.143104], [0.083561, 5.86029, 9.311205], [2.812557, 6.077431, 3.095375], [2.85078, 6.115742, 6.143104], [2.81329, 6.076047, 9.190304], [0.138853, 9.948121, -0.003854], [0.152901, 9.827663, 3.085166], [0.144751, 9.809777, 6.143104], [0.154232, 9.833666, 9.200235], [2.642413, 9.902779, 3.08259], [2.640448, 9.856902, 6.143104], [2.636687, 9.930603, 9.210047], [1.365221, 11.798426, 1.538316], [1.356917, 11.755225, 4.607328], [1.353117, 11.770829, 7.680622], [1.456087, 3.689788, 1.541893], [1.451558, 3.716011, 4.607328], [1.447066, 3.71695, 7.676059], [1.413831, 3.709346, 10.747855], [4.283877, 3.848161, 1.522555], [4.320974, 3.874644, 4.607328], [4.324753, 3.888312, 7.678174], [-1.330459, 7.951565, 1.688999], [-1.25332, 7.932058, 4.607328], [-1.244335, 7.904486, 7.665774], [-1.325202, 7.958151, 10.592594], [1.335628, 8.092107, 1.616635], [1.293993, 8.052288, 4.607328], [1.302686, 8.052461, 7.681817], [-1.461461, 11.698701, 1.489718], [-1.469844, 11.71542, 4.607328], [-1.465628, 11.720015, 7.677267], [-1.453983, 11.699605, 10.798372], [2.907922, 4.008534, -0.010385], [2.941781, 3.977539, 3.07976], [2.946134, 4.004137, 6.143104], [2.941878, 3.975116, 9.211946], [-0.062322, 7.862319, 3.114062], [-0.072661, 7.851509, 6.143104], [-0.050715, 7.851295, 9.17352], [1.288262, 1.740195, 1.530691], [1.278232, 1.76173, 4.607328], [1.275264, 1.760319, 7.673885], [1.52938, 9.996897, 1.534662], [1.491155, 9.942243, 4.607328], [1.493008, 9.961488, 7.685635], [1.525993, 10.011531, 10.761377], [4.293621, 0.998078, -0.011493], [4.294863, 0.985373, 3.08301], [4.287112, 0.977788, 6.143104], [4.294576, 0.977435, 9.225842], [-1.481545, 10.726586, 3.05709], [-1.494451, 10.710994, 6.143104], [-1.478281, 10.734039, 9.230015], [0.018802, 4.828195, 1.530781], [0.034346, 4.897886, 4.607328], [0.038124, 4.91487, 7.709895], [2.862582, 7.079701, 1.566156], [2.884959, 7.123769, 4.607328], [2.889024, 7.112165, 7.677909], [2.870254, 7.078572, 10.720192], [0.139091, 1.758189, 12.288594], [0.150068, 1.744549, 15.354906], [0.149605, 1.752822, 18.420173], [2.703202, 1.845079, 12.272664], [2.699842, 1.831552, 15.354906], [2.698941, 1.831937, 18.426764], [2.6462, 1.858452, -0.006833], [0.088004, 5.658497, 12.316028], [0.076218, 5.638753, 15.354906], [0.070951, 5.64584, 18.407566], [2.815696, 6.149913, 12.325122], [2.774105, 6.149212, 15.354906], [2.779297, 6.154755, 18.423721], [2.822239, 6.151585, -0.039527], [0.140018, 9.937976, 12.2896], [0.150481, 9.956413, 15.354906], [0.149506, 9.94847, 18.410219], [2.700135, 9.978359, 12.280436], [2.700254, 10.043416, 15.354906], [2.70646, 10.019905, 18.414626], [2.697993, 9.979143, 0.007089], [4.27838, 0.040191, 10.804746], [4.288023, 0.098871, 13.821774], [4.287493, 0.109599, 16.88973], [4.290253, 0.062868, 19.90253], [1.412606, 3.665151, 13.816747], [1.404394, 3.666267, 16.88973], [1.413011, 3.677191, 19.943442], [4.312555, 3.931557, 10.750961], [4.278564, 3.883696, 13.8261], [4.270592, 3.897381, 16.88973], [4.280644, 3.87305, 19.948186], [-1.420971, 7.91759, 13.811704], [-1.42027, 7.890584, 16.88973], [-1.436729, 7.940661, 19.962646], [1.344816, 8.099263, 10.664515], [1.430021, 8.117015, 13.811222], [1.445929, 8.121698, 16.88973], [1.425498, 8.117715, 19.967461], [-1.445375, 11.678535, 13.8176], [-1.43717, 11.678366, 16.88973], [-1.452556, 11.674122, 19.953923], [2.918021, 4.000829, 12.278084], [2.896124, 3.989346, 15.354906], [2.898576, 3.995466, 18.421258], [-0.073551, 7.788447, 12.248772], [-0.045801, 7.79862, 15.354906], [-0.053832, 7.797681, 18.43079], [-0.088635, 7.812879, 0.030536], [1.284289, 1.742687, 10.764534], [1.284327, 1.722043, 13.819439], [1.289018, 1.716217, 16.88973], [1.296975, 1.722358, 19.946208], [1.550691, 10.054845, 13.823619], [1.561305, 10.071748, 16.88973], [1.561117, 10.039716, 19.946987], [4.297118, 0.992595, 12.297062], [4.301933, 0.993898, 15.354906], [4.303114, 1.001947, 18.410377], [-1.465799, 10.769341, 12.299596], [-1.45161, 10.794067, 15.354906], [-1.451909, 10.783375, 18.419197], [-1.468805, 10.775107, -0.016475], [0.029065, 4.810867, 10.758244], [0.008322, 4.733319, 13.827852], [0.003512, 4.738366, 16.88973], [0.004249, 4.730354, 19.925391], [2.846755, 7.071216, 13.836414], [2.846811, 7.049599, 16.88973], [2.842763, 7.074776, 19.943311]]}}, "run_times": ["r²SCAN relaxation of a strained layer in the DFT code, 2 runs (20 atoms): 29 to 46 s each on 16 vCPUs (AMD EPYC, Intel Xeon).", "r²SCAN bands and permittivity of a strained layer in the DFT code, 2 runs (20 atoms): 53 to 77 s each on 16 vCPUs (AMD EPYC).", "r²SCAN, HSE06, dielectric-dependent hybrid and spin–orbit levels of a strained layer in the DFT code, 2 runs (20 atoms): 50 to 90 s each on 16 vCPUs (AMD EPYC).", "r²SCAN relaxation of the superlattice (140 atoms): 88 s on 16 vCPUs (AMD EPYC)."]}